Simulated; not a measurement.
{"formula": "La2ZrCo9", "space_group": "R-3m", "property": "Bader charges", "method": {"name": "r²SCAN, with Bader's analysis of the density", "program": "our DFT code", "known_error": "In our tests on over 100 crystals, our DFT code's and VASP's mean charges of an element differed by 0.01 e in the median, and by about 0.3 e at most, in perchlorates, where our DFT code's match a calculation with all the electrons."}, "notes": ["Sites are numbered by element in the order of the structure's list, and are given only where an element's atoms differ by 0.05 e or more.", "A Bader charge is not an oxidation state: in a salt it's usually smaller, and in an alloy it also counts how the atoms share the space.", "Our own script averages the atoms' charges, and gives any maximum of the density on a bond between two like atoms of a non-metal or metalloid to those atoms.", "Electrons between the atoms, as in an electride, count as an atom's unless the density has a maximum there.", "The remaining notes are on the crystal's structure and ground state.", "r²SCAN puts the magnetic metals Cr, Fe and Co too low in energy beside many of their compounds, so one that has been made can seem unstable, most of all where that element is among its competing phases.", "r²SCAN can give a metal moments that are too large, or that the real one lacks, and can choose the wrong order."], "structure": {"cell": {"a": 4.854, "c": 26.21}, "sites": [["La", "6c", 0, 0, 0.1393], ["Zr", "3a", 0, 0, 0], ["Co", "3b", 0, 0, 0.5], ["Co", "6c", 0, 0, 0.3289], ["Co", "18h", 0.1624, 0.8376, 0.4088]], "relaxed_in": "r²SCAN", "starting_structure": "a calculated one from the Alexandria database"}, "values": {"mean_charges_e": {"La": 1.07, "Zr": 1.64, "Co": -0.42}, "charges_of_unlike_sites_e": {"Co1": -0.57, "Co2": -0.39, "Co3": -0.4}, "mean_basin_volumes_Å3": {"La": 19.4, "Zr": 14.4, "Co": 13.9}}, "ground_state": {"method": "r²SCAN", "program": "our DFT code", "energy_above_hull_meV_per_atom": 139, "magnetic_order": "ferrimagnetic"}, "run_times": {"this_property": ["Our DFT code, r²SCAN single point with Bader charges (12 atoms, 512 k-points, spin-polarised): 27 s on 16 vCPUs (AMD EPYC)."]}}